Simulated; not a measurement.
{"material": "amorphous Ge₅Se₈₁S₁₄", "family": "infrared chalcogenide glasses", "design": {"base": "Se", "second": "Ge", "second_percent": 5, "third": "S", "third_percent": 14, "fourth": null, "fourth_percent": 0}, "nominal_atomic_percent": {"Ge": 5.0, "S": 14.0, "Se": 81.0}, "method": "One cell of this glass, which learned potentials quenched from the melt and DFT then relaxed. One cell's values scatter about the glass's. The melts were cooled under a load, which was chosen to bring six trial glasses near their measured densities. So fast a quench leaves more disorder than a real glass has, and the composition may really crystallise or unmix. VASP then calculated the cells in r²SCAN+rVV10 at one k-point, without spin. A cell counts as relaxed if no force is over 0.15 eV/Å. A learned potential proposes how the ions follow a strain or a field, and directions in which it slides are pinned. That can leave one cell's modulus a fifth too high. The moduli are Voigt's averages, an upper bound. Neighbours are counted within 0.4 Å of the sum of their covalent radii but not across four-membered rings, and their means are over the atoms. The mean bond length averages each kind of bond's median. The formation energy is from the elements' crystals and molecules, whose runs had their own cutoff and k-meshes, with no correction. The electrons' responses are plain r²SCAN's. The spectrum is of independent electrons on a finer mesh, with the empty bands raised by HSE06's shift. Tauc's line is fitted where α is 100,000 to 400,000 per cm. The index is at 1550 nm, from that spectrum alone. The index leaves out the defects' absorption, below the Tauc gap or under 0.25 eV in r²SCAN. A nearly gapless cell's index can be a fifth from the others'.", "check_against_measurements": {"summary": "Against measurements on chalcogenide films and glasses, this method's mean error, and its root-mean-square error in a change, were: density 3% low and 4% (32 cases, and 1 with no value); Young's modulus 14% low and 20% (32 cases); index 7% high and 11% (18 cases); dielectric constant κ 4% high and 24% (8 cases, and 2 with no value); Tauc gap 22% low and 29% (27 cases). Over amorphous materials of all sorts, they were 1% high and 2% for 50 bond lengths, and 1% high and 13% for 53 coordination numbers. Between like materials the Tauc gap did no better than predicting no change. There were too few cases to judge dielectric constant κ. No formation energy or thermal conductivity was compared.", "properties": {"density": {"bar": "met", "least_change_taken_as_resolved": "10%"}, "Young's modulus": {"bar": "missed, with an error in a change of 20%, against a bar of 13% and 44% for predicting no change", "least_change_taken_as_resolved": "22%"}, "refractive index": {"bar": "missed, with an error in a change of 11%, against a bar of 3.5% and 22% for predicting no change", "least_change_taken_as_resolved": "13%"}, "mean bond length": {"bar": "missed, with an error in a change of 2.7% among films, against a bar of 2% and 22% for predicting no change", "least_change_taken_as_resolved": "4%"}, "mean coordination number": {"bar": "missed, with an error in a change of 13% (15% among films), against a bar of 10% and 69% for predicting no change", "least_change_taken_as_resolved": "17%"}}, "failed": {"Tauc gap, between like materials": "an error in a change of 29%, against a bar of 9% and 24% for predicting no change"}}, "atoms_in_the_cell": {"Ge": 5, "S": 14, "Se": 81}, "density_g_per_cm3": 3.903, "mean_coordination": 2.1, "mean_bond_length_angstrom": 2.318, "formation_energy_ev_per_atom": 0.048, "static_dielectric_constant": 7.424, "refractive_index": 2.497, "tauc_gap_ev": 1.569, "electronic_dielectric_constant": 6.292, "hse06_gap_between_levels_at_gamma_ev": 1.939, "failures": ["It gave no elastic constants. They came out unstable, which this method's noise can cause."], "structure_from_the_learned_potential": {"cubic_cell_side_angstrom": 14.549, "positions_angstrom": {"Ge": [[8.369, 12.564, 11.665], [4.383, 10.312, 0.422], [10.463, 12.506, 13.878], [0.108, 2.875, 9.718], [3.816, 8.876, 2.914]], "S": [[8.099, 4.779, 13.2], [0.285, 9.794, 13.286], [3.374, 4.93, 8.471], [8.364, 13.347, 13.751], [0.603, 5.934, 5.019], [2.45, 9.584, 1.268], [5.29, 1.157, 8.23], [2.09, 10.921, 8.451], [9.696, 1.845, 2.306], [5.723, 9.782, 2.132], [13.044, 10.076, 12.385], [4.835, 8.287, 7.938], [4.879, 8.99, 13.235], [7.164, 8.938, 5.507]], "Se": [[5.088, 5.317, 9.787], [8.403, 5.994, 5.199], [3.362, 9.849, 5.016], [1.516, 8.374, 12.109], [7.802, 6.08, 11.453], [0.218, 4.828, 12.626], [1.061, 1.227, 8.281], [4.777, 4.144, 13.594], [4.745, 7.694, 9.996], [6.841, 3.004, 12.984], [12.49, 12.952, 5.906], [5.513, 14.491, 11.59], [7.179, 10.584, 11.073], [9.4, 14.2, 2.533], [14.134, 12.911, 10.311], [4.494, 12.636, 14.519], [7.079, 14.015, 2.235], [1.423, 14.286, 10.091], [1.097, 7.504, 6.518], [4.015, 5.458, 6.423], [13.982, 12.667, 4.186], [10.278, 13.824, 8.685], [7.04, 9.365, 13.08], [9.727, 11.491, 7.922], [12.191, 6.909, 2.508], [9.728, 0.527, 6.846], [4.488, 1.602, 10.199], [0.363, 10.642, 9.658], [1.551, 13.073, 5.374], [13.221, 1.672, 11.224], [10.914, 6.878, 7.486], [11.051, 8.612, 5.921], [13.979, 12.63, 0.644], [12.114, 14.005, 0.208], [3.168, 12.069, 4.129], [3.819, 11.282, 9.894], [1.549, 6.474, 13.543], [7.095, 1.483, 5.262], [7.49, 5.777, 3.001], [12.326, 3.146, 0.008], [9.102, 5.051, 9.694], [2.591, 12.791, 13.072], [9.601, 1.701, 11.157], [11.651, 0.671, 5.411], [10.691, 12.105, 11.513], [1.026, 14.096, 14.118], [1.037, 2.049, 4.051], [4.034, 2.32, 1.681], [7.495, 14.223, 10.225], [12.155, 7.061, 10.783], [13.761, 4.64, 8.469], [3.749, 6.508, 3.06], [12.959, 3.551, 2.154], [10.378, 8.018, 9.456], [12.744, 9.894, 6.909], [2.767, 0.868, 2.92], [3.246, 2.47, 13.926], [8.635, 7.389, 1.755], [1.787, 3.785, 11.155], [7.095, 8.472, 7.619], [1.362, 6.531, 3.058], [4.277, 13.947, 7.33], [12.78, 2.968, 6.913], [8.361, 2.91, 9.421], [11.416, 3.168, 11.456], [5.843, 3.146, 4.196], [11.773, 10.591, 2.29], [7.076, 11.176, 5.295], [9.314, 3.964, 5.797], [11.788, 8.245, 12.723], [0.143, 9.476, 5.675], [11.689, 4.203, 5.318], [6.19, 14.05, 4.424], [13.164, 8.831, 1.586], [3.79, 3.409, 5.306], [9.979, 2.318, 0.199], [5.196, 11.907, 8.129], [10.53, 6.237, 0.991], [13.642, 1.395, 2.954], [9.332, 11.72, 5.656], [9.988, 10.651, 0.786]]}}, "structure_relaxed_by_dft": {"cubic_cell_side_angstrom": 14.529, "positions_angstrom": {"Ge": [[8.384, 12.538, 11.704], [4.326, 10.48, 0.545], [10.412, 12.56, 13.962], [14.459, 2.996, 9.875], [3.912, 9.007, 3.033]], "S": [[8.19, 4.795, 13.005], [0.324, 9.855, 13.154], [3.217, 4.815, 8.533], [8.322, 13.413, 13.76], [0.743, 5.795, 4.666], [2.435, 9.706, 1.484], [5.12, 1.349, 8.524], [1.997, 10.3, 8.53], [9.659, 1.938, 2.265], [5.775, 9.943, 2.158], [13.006, 10.04, 12.345], [4.687, 8.172, 8.282], [4.755, 9.18, 13.284], [7.055, 8.722, 5.848]], "Se": [[4.961, 5.026, 9.848], [8.546, 5.804, 5.435], [3.581, 9.956, 5.172], [1.533, 8.476, 11.908], [7.796, 6.018, 11.206], [0.272, 4.982, 12.876], [1.2, 1.614, 8.382], [4.831, 4.215, 13.768], [4.616, 7.372, 10.276], [6.835, 3.09, 12.947], [12.275, 12.912, 5.192], [5.413, 13.819, 11.356], [7.141, 10.565, 11.19], [9.469, 14.251, 2.639], [13.954, 12.989, 8.806], [4.346, 12.806, 0.131], [7.154, 14.004, 2.496], [1.022, 14.403, 9.927], [1.082, 7.408, 6.147], [3.901, 5.446, 6.538], [14.186, 12.766, 3.941], [10.255, 13.616, 8.648], [6.948, 9.315, 13.169], [9.995, 11.279, 7.764], [12.382, 6.97, 2.438], [9.874, 0.339, 6.759], [4.449, 1.332, 10.614], [0.179, 10.926, 9.584], [1.421, 12.902, 5.627], [12.939, 1.523, 10.967], [11.281, 6.829, 7.546], [10.988, 8.424, 5.885], [13.935, 12.577, 0.468], [12.096, 14.022, 0.338], [3.233, 12.196, 4.42], [3.608, 11.434, 9.619], [1.779, 6.671, 13.396], [7.067, 1.611, 5.558], [7.598, 5.849, 3.269], [12.385, 3.005, 14.512], [9.021, 4.95, 9.439], [2.661, 12.664, 12.953], [9.387, 1.634, 11.018], [11.858, 0.775, 5.537], [10.715, 12.092, 11.626], [0.852, 13.938, 13.57], [1.12, 1.933, 4.012], [4.187, 1.998, 1.714], [7.425, 13.893, 9.999], [12.001, 6.904, 11.015], [13.618, 4.912, 8.775], [3.954, 6.616, 3.078], [12.915, 3.485, 2.143], [10.439, 7.925, 9.492], [12.734, 9.898, 6.407], [2.698, 0.624, 2.792], [3.395, 2.444, 13.983], [8.748, 7.45, 1.997], [1.608, 3.67, 11.416], [6.948, 8.313, 7.968], [1.622, 6.435, 2.753], [3.897, 14.49, 7.311], [13.264, 3.463, 6.839], [8.162, 2.841, 9.226], [11.169, 3.045, 11.483], [5.841, 3.161, 4.324], [11.78, 10.63, 2.351], [6.918, 10.937, 5.606], [9.85, 3.871, 5.416], [11.768, 8.259, 12.868], [0.112, 9.303, 5.171], [12.118, 4.642, 5.233], [6.319, 14.088, 4.704], [13.155, 8.948, 1.461], [3.736, 3.452, 5.278], [9.994, 2.293, 0.156], [4.783, 12.351, 7.852], [10.575, 6.256, 1.116], [13.613, 1.369, 3.044], [9.202, 11.538, 5.616], [9.927, 10.732, 0.918]]}}, "run_times": ["melt and quench on a learned NEP in LAMMPS, and an anneal on PET-MAD-S 1.6, 6 runs (100 atoms): 1,401 to 1,652 s each on 4 vCPUs (AMD EPYC).", "r²SCAN+rVV10 relaxation in VASP, 6 runs (100 atoms): 949 to 3,535 s each on 16 vCPUs (AMD EPYC).", "r²SCAN response to a field in VASP, 4 runs (100 atoms): 1,326 to 3,367 s each on 16 vCPUs (AMD EPYC, Intel Xeon).", "r²SCAN+rVV10 force constants in VASP, 4 runs (100 atoms): 796 to 1,245 s each on 16 vCPUs (AMD EPYC, Intel Xeon).", "r²SCAN+rVV10 elastic constants in VASP, with no result, 2 runs: 1,496 to 1,922 s each on 16 vCPUs (AMD EPYC).", "HSE06 levels in VASP, 4 runs (100 atoms): 222 to 381 s each on 16 vCPUs (AMD EPYC, Intel Xeon).", "r²SCAN optical spectrum in VASP, 4 runs (100 atoms): 582 to 1,056 s each on 16 vCPUs (AMD EPYC).", "r²SCAN+rVV10 elastic constants in VASP, 4 runs (100 atoms): 1,508 to 2,652 s each on 16 vCPUs (AMD EPYC)."]}